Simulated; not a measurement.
{"formula": "K2SnS6O21", "space_group": "P-3", "property": "band gap", "method": {"name": "HSE06, without phonons or spin–orbit coupling, but for the values that name the coupling", "program": "dft", "known_error": "In our tests on crystals other than halides to which it gave 4 to 6 eV, HSE06 missed 14 measured band gaps by 0.4 eV on average, nearly always too narrow, and 28 edges of absorption by as much, either way."}, "notes": ["The change that spin–orbit coupling makes to the gap is from HSE06 made self-consistent with it."], "values": {"band_gap_eV": 5.76, "gap_type": "direct", "valence_top_at": "Γ", "conduction_bottom_at": "Γ", "least_direct_gap_eV": 5.76, "band_gap_with_spin_orbit_eV": 5.77, "least_direct_gap_with_spin_orbit_eV": 5.77}, "structure": {"cell": {"a": 9.907, "c": 10.766}, "sites": [["K", "2d", "1/3", "2/3", 0.0591], ["K", "2d", "1/3", "2/3", 0.636], ["Sn", "2c", 0, 0, 0.2595], ["S", "6g", 0.0574, 0.3372, 0.8437], ["S", "6g", 0.1669, 0.8096, 0.3528], ["O", "6g", 0.0024, 0.6658, 0.2995], ["O", "6g", 0.0495, 0.6553, 0.0724], ["O", "6g", 0.053, 0.1836, 0.8557], ["O", "6g", 0.063, 0.1894, 0.3712], ["O", "6g", 0.1505, 0.4342, 0.2602], ["O", "6g", 0.1818, 0.7529, 0.4704], ["O", "6g", 0.2133, 0.4648, 0.8381]], "relaxed_in": "r²SCAN", "starting_structure": "a calculated one from the Materials Project"}, "ground_state": {"method": "r²SCAN", "program": "dft", "energy_above_hull_meV_per_atom": 0, "band_gap_eV": 4.56, "band_gap_with_spin_orbit_eV": 4.57, "magnetic_order": "none"}, "notes_on_the_results": {"notes": ["The valence bands are as high at A, to within 0.01 eV."]}, "run_times": {"this_property": ["HSE06 single point with band energies, 2 runs (60 atoms, 9 k-points): 53 s (bands at 4 k-points) and 54 s (bands at 1 k-point) on 32 vCPUs.", "HSE06+SOC single point with band energies (60 atoms, 9 k-points, bands at 1 k-point): 3.1 min on 32 vCPUs (AMD EPYC).", "Together these used 2.6 vCPU-hours."]}}